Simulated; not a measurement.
{"material": "amorphous La₅₈Sr₄₂ oxide", "nominal_atomic_percent": {"La": 25.33, "O": 56.33, "Sr": 18.34}, "how_its_cells_were_made": "The learned potential PET-MAD-S 1.6 cooled 6 melts of about 103 atoms (starting temperature 3800 to 4400 K) at 84 to 290 K/ps, with its pressure corrected to DFT's, to 45% of their starting temperature, and then to 300 K in a few ps. VASP, in r²SCAN+rVV10 without spin, then relaxed each glass's atoms and volume at 0 K. Springs kept the hot anions from pairing. So fast a quench leaves more disorder than a real glass has, and the composition may really crystallise or unmix.", "cell": "Number 5 of 6. One cell's values scatter about the glass's.", "atoms_in_the_cell": {"La": 26, "O": 58, "Sr": 19}, "structure": {"method": "A learned potential's quench, last relaxed in r²SCAN+rVV10 by our DFT code.", "cubic_cell_side_angstrom": 12.498, "positions_angstrom": {"La": [[3.99, 0.96, 12.03], [5.89, 1.79, 2.72], [1.47, 1.38, 3.58], [8.05, 2.73, 6.31], [9.82, 8.56, 1.25], [6.23, 6.08, 9.02], [3.8, 11.14, 3.2], [1.63, 2.07, 7.76], [1.88, 10.76, 6.3], [0.84, 6.78, 1.46], [7.85, 2.04, 11.73], [10.15, 5.47, 3.1], [5.11, 4.66, 11.81], [0.14, 7.55, 5.02], [1.06, 11.62, 9.65], [4.52, 11.01, 9.21], [6.41, 7.31, 2.31], [12.17, 8.11, 11.01], [10.97, 12.44, 6.22], [9.61, 9.28, 4.84], [2.81, 7.45, 8.46], [7.52, 8.67, 10.82], [5.12, 2.34, 8.91], [11.15, 3.08, 5.15], [12.27, 10.63, 2.96], [5.14, 4.77, 5.74]], "O": [[0.38, 3.62, 8.92], [1.43, 8.99, 2.72], [5.27, 8.96, 10.06], [4.99, 9.29, 2.29], [4.78, 6.77, 7.26], [9.35, 10.83, 6.68], [3.88, 6.09, 10.2], [5.73, 0.53, 10.45], [10.63, 7.64, 6.43], [4.69, 6.31, 1.04], [1.55, 6.68, 6.67], [1.56, 4.68, 0.55], [9.66, 10.62, 2.84], [5.06, 6.11, 3.92], [0.84, 2.51, 5.63], [9.88, 7.84, 11.43], [1.75, 8.07, 12.18], [11.75, 9.82, 0.52], [3.38, 0.52, 8.21], [0.46, 12.41, 7.52], [8.5, 6.39, 1.83], [6.21, 2.86, 4.83], [6.6, 1.24, 7.34], [11.25, 5.89, 0.92], [6.91, 4.66, 7.23], [10.35, 2.1, 7.24], [9.07, 0.78, 10.47], [11.84, 0.32, 4.04], [2.55, 9.84, 8.37], [12.02, 5.2, 5.19], [3.62, 3.35, 7.04], [11.89, 10.01, 9.81], [3.56, 9.62, 5.2], [1.62, 12.0, 2.18], [6.58, 3.62, 10.31], [9.04, 0.98, 4.98], [7.64, 9.09, 0.71], [6.78, 6.4, 11.35], [1.79, 6.07, 3.41], [2.92, 11.51, 11.16], [8.0, 7.47, 8.56], [9.19, 4.51, 5.05], [0.71, 6.71, 9.52], [9.81, 3.37, 11.7], [12.24, 10.04, 5.27], [7.61, 8.23, 4.79], [4.77, 12.46, 1.43], [2.62, 12.44, 4.91], [6.03, 10.79, 7.49], [11.0, 3.14, 2.75], [12.25, 0.53, 10.79], [8.75, 10.36, 10.02], [5.1, 2.93, 0.85], [3.62, 2.92, 10.65], [7.75, 0.98, 1.42], [5.69, 12.26, 4.03], [10.96, 7.79, 3.31], [3.35, 2.78, 3.81]], "Sr": [[10.89, 2.22, 9.69], [7.73, 12.13, 8.91], [9.77, 0.82, 2.77], [3.4, 7.85, 3.62], [4.15, 7.95, 11.9], [12.07, 5.64, 7.77], [1.72, 10.35, 0.43], [4.44, 1.26, 5.8], [8.47, 6.43, 6.34], [10.46, 11.42, 11.33], [1.86, 4.69, 10.59], [6.86, 11.08, 1.75], [9.97, 9.13, 8.38], [1.92, 4.61, 5.32], [11.84, 3.55, 0.55], [9.04, 5.64, 12.0], [5.64, 8.81, 6.26], [3.47, 4.57, 2.21], [7.28, 11.88, 5.73]]}}, "density": {"method": "The volume that VASP's r²SCAN+rVV10 gave after the learned potential's quench.", "known_error": "It was 4% from the measured density (root mean square) in 45 oxide glasses and dense films.", "g_per_cm3": 5.28}, "thermal_conductivity": {"method": "Calculated by the harmonic theory of Allen and Feldman, in r²SCAN+rVV10 without spin, by our plane-wave PAW DFT code. That relaxed the cell's atoms again at its volume, to 0.003 eV/Å, and found its force constants by perturbation theory, at 500 eV and Γ. They were interpolated to 4×4×4 wavevectors, with the long-ranged forces of the Born charges. A mode's diffusivity sums its couplings to the others by the heat flux, and we gave that sum's delta function a Gaussian's standard deviation of 0.7 meV, which is four spacings of the lower half of the modes. The modes have Bose–Einstein statistics, and the structure is frozen at every temperature. Anharmonicity, the long free paths of sound waves, any electrons' heat and a film's interfaces are left out.", "known_error": "It usually reads low, and it failed its check on films. For about 55 bulk oxide glasses at room temperature, it gave a median 0.8 of the measured value, and 0.65 to 1.1 for eight in ten. About a quarter of those were measured as diffusivities, which we multiplied by our own heat capacities. For 19 oxide and nitride films the median was 0.8 too, but that range was 0.5 to 1.6, and it predicted the changes between one laboratory's films no better than assuming none. In–Zn and In–Ga–Zn oxides read 0.45 to 0.75, and no oxide of Hf or Zr could be checked. Other temperatures are nearly unchecked, and the cold values can be much lower still, as Si₃N₄'s was at 100 K.", "cautions": ["Some of these results are doubtful; see the notes after them."], "at_300_k_w_per_m_k": 0.689, "along_x_y_and_z_at_300_k_w_per_m_k": [0.705, 0.692, 0.669], "by_temperature_w_per_m_k": {"100 K": 0.446, "150 K": 0.558, "200 K": 0.623, "250 K": 0.663, "300 K": 0.689, "400 K": 0.717, "500 K": 0.732, "600 K": 0.74}, "notes_on_the_results": {"cautions": ["In this cell, some interpolated modes away from Γ are imaginary, and are left out."]}}, "dielectric_response": {"method": "Perturbation theory in r²SCAN+rVV10 by our DFT code, on a shifted 2×2×2 mesh, with the ions' part from the harmonic modes at Γ. One soft mode can dominate that part in a cell.", "known_error": "These weren't themselves checked against measurements. In 356 oxide cells both constants were a median 2% above those of a method in VASP, whose static constant erred by about 25% against measured oxides. That one was 1.6 to 1.8 times too high for five of nine films with much La or Zr, and only 0.4 to 0.6 of the four highest measured constants, those of Nb₂O₅, SrTa₂O₆, LaLuO₃ and a bismuth borate.", "electronic_dielectric_constant": 3.8, "static_dielectric_constant": 21.4, "mean_born_charges_e": {"La": 3.87, "O": -2.52, "Sr": 2.41}}, "notes_on_the_results": {"remarks": ["3 of the 6 melts showed Bragg peaks at first, and ended amorphous only when cooled again, faster."]}, "run_times": ["r²SCAN+rVV10 relaxation, perturbation theory with a field and Allen–Feldman sums in our DFT code (103 atoms): 856 s on 16 vCPUs (AMD EPYC)."]}